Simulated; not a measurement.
{"series": "Crystals of M(C17H29)(C8H8)", "what_changes": "the metal M, or the crystal's form", "about": "These values are gathered from the members' own records, and the series may have further members that aren't given here. A pair of members is compared in the methods that have both. The methods disagree on it if two put it in opposite orders, each by more than any stated margin, and it's otherwise too close to tell if one is within that margin. Signs are counted likewise. A percentage is null where the mean size is within the margin. Agreement between methods doesn't show that they're right.", "quantities": [{"quantity": "the static energy of sublimation, in kJ/mol", "methods_and_checks": ["Plane-wave PAW DFT in VASP 6.6.1, at 520 eV, without spin–orbit coupling. rev-vdW-DF2 relaxed the crystal, with its cell and in its starting symmetry unless a mode at Γ proved clearly unstable, and the free molecule. r²SCAN-D4, r²SCAN+rVV10 and, in all but the dearest crystals, PBE0-D4 are single points on those structures. The compound is taken to stay this crystal and to evaporate whole: melting, other crystal forms, the loss of a ligand and decomposition weren't calculated, so a value doesn't show that it can be sublimed. In a check against measurements, rev-vdW-DF2 met our marks for enthalpies and temperatures, but missed our mark for changes between like compounds. They're mostly halides, carbonyls, cyclopentadienyls and β-diketonates, with no amide or alkoxide. Some vibrations, single points and gases' shapes were redone after its first scores. On 69 measured crystals the enthalpy's mean error was 13% in rev-vdW-DF2, 13% in r²SCAN-D4, 19% in r²SCAN+rVV10 and 11% in PBE0-D4, with biases of +8%, +3%, +17% and +3%. Part of that is the measurements', as two of one compound differ by 13% on average, in the 39 that have several. In rev-vdW-DF2 the change between 92 like pairs was off by 14 kJ/mol (81% of its mean size), with the right sign in 40 of the 53 changes of 10 kJ/mol or more. On 29, the kelvins at which a measured pressure is reached were off by 8%, 12%, 8% and 12%, in that order of methods, and the pressures by a mean 1.0, 1.6, 1.0 and 1.7 powers of ten. For the 16 metal-organics, hypothetical packings included, log10 of the calculated pressure over the measured one averaged +1.2, +1.9, +0.1 and +2.4, and 9 M(acac)3's entropies of sublimation were 12 to 20% too high, which r²SCAN+rVV10's high enthalpies offset. Hypothetical packings were off by 24% in 25 enthalpies and 15% in 6 temperatures, in rev-vdW-DF2. The worst temperature, ZrBr4's, was off by -44%."], "members": [{"member": "Sc(C17H29)(C8H8) in P2_1/c, hypothetical, packed as its analogue in COD 1567542", "rev-vdW-DF2": 132.7, "r²SCAN-D4": 114.1, "r²SCAN+rVV10": 136.7, "PBE0-D4": 105.9}, {"member": "Y(C17H29)(C8H8) in P2_1/c, COD 1567542", "rev-vdW-DF2": 137.6, "r²SCAN-D4": 117.6, "r²SCAN+rVV10": 141.9, "PBE0-D4": 109.1}], "agreement": {"margin": 2.0, "all methods": {"on_each_member's_sign": {"agree": 2, "disagree": 0}, "on_each_pair's_order": {"agree": 1, "disagree": 0}}, "r²SCAN-D4 against rev-vdW-DF2": {"on_each_member's_sign": {"agree": 2, "disagree": 0}, "on_each_pair's_order": {"agree": 1, "disagree": 0}, "mean_difference": -19.3, "mean_absolute_difference_as_percent_of_the_mean_size": 14.3, "mean_absolute_difference_in_changes_between_members_as_percent_of_their_mean_size": 28.6}, "r²SCAN+rVV10 against rev-vdW-DF2": {"on_each_member's_sign": {"agree": 2, "disagree": 0}, "on_each_pair's_order": {"agree": 1, "disagree": 0}, "mean_difference": 4.15, "mean_absolute_difference_as_percent_of_the_mean_size": 3.1, "mean_absolute_difference_in_changes_between_members_as_percent_of_their_mean_size": 6.1}, "PBE0-D4 against rev-vdW-DF2": {"on_each_member's_sign": {"agree": 2, "disagree": 0}, "on_each_pair's_order": {"agree": 1, "disagree": 0}, "mean_difference": -27.6, "mean_absolute_difference_as_percent_of_the_mean_size": 20.5, "mean_absolute_difference_in_changes_between_members_as_percent_of_their_mean_size": 34.7}}}]}